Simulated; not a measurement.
{"fragment": "chain-C6", "formula": "C6", "abbreviations": {"chain-C6": "a chain of bare carbon atoms, C6"}, "face": "CoSi(100)", "about": "Part of a survey of atoms and small clusters of C, B, Si and P, some with N or O, which a precursor or co-reactant might leave in the thermal atomic layer deposition of CoSi on itself. The slab was cut from the crystal at rev-vdW-DF2's lattice (a = 4.419 Å), and is 7.5 Å thick, with its lowest 50% of atoms held and Co and Si outermost. In rev-vdW-DF2 it had the lowest surface energy, by only 1 to 3%, of 29 endings of 6 low-index faces that aren't polar, each in its smallest cell, at chemical potentials midway between those of the film's equilibria with its two neighbouring solids. In rev-vdW-DF2's tests of this slab with Cl, CO and an adatom, a finer k-mesh than the energies' moved an energy of adsorption by up to 0.008 eV (0.5%), a wider cell (where the site was the same) by 0.005 eV (0.3%), and more held layers by 0.01 eV (0.7%), where the percentages are of those energies' mean size. The clean slab has no moment in rev-vdW-DF2, but r²SCAN+rVV10 has a magnetic state that is 20 meV an atom lower, which isn't used.", "method": "Plane-wave PAW DFT. rev-vdW-DF2 made the structures and vibrations, from starts that learned potentials proposed, and r²SCAN+rVV10, optB88-vdW and RPBE are single points on those structures. optB88-vdW is close kin to rev-vdW-DF2, so their agreement shows little, and RPBE has no dispersion, so it binds large fragments too weakly. A star marks what is adsorbed. Each fragment is alone in its cell on a clean face, where a film that grows is crowded and rough. Energies are electronic, with no zero-point energy unless they say so. The slab is Co48Si48, with its lowest 48 atoms held, in a cell of 1.17 nm² by 22.5 Å, with a dipole correction. Its k-mesh is 2×2 shifted for structures and 3×3 for energies, which are extrapolated from a Gaussian smearing of 0.2 eV. Each energy had a search for lower electronic states. rev-vdW-DF2's also tested for a magnet, and the other methods have spin only where it found one. Free molecules and solids were relaxed in rev-vdW-DF2 too, in cells and meshes of their own, and each method has one cutoff for them and the slab. Atoms count as bonded within 1.22 times the sum of their covalent radii plus 0.1 Å, and hollows of different stacking aren't told apart. Wavenumbers are with the slab held still, so by the reduced mass the stretch of a bond to one of its atoms is too low, by up to about half where that atom is much the lighter.", "search": "The learned potential PET-MAD relaxed 112 starts, which were made by docking it at random sites. It then tried 96 changes to the lowest. Another learned potential relaxed 144 more starts. DFT relaxed 5 of the proposed structures.", "known_errors": ["Against 9 binding energies of H, O and small molecules on Ru, Rh and Ir, derived from measurements, the mean absolute error was 0.33 eV (29% of the mean size) in rev-vdW-DF2, 0.49 (43%) in r²SCAN+rVV10, 0.33 (29%) in optB88-vdW and 0.29 (25%) in RPBE. In rev-vdW-DF2, all of them were too strong. RPBE's error is mostly that of NH₃ and two alkanes, which it binds too weakly or not at all. In rev-vdW-DF2, 7 differences between them of over 0.2 eV (0.61 on average) were 25% off, and 100% had the right sign. So rev-vdW-DF2 missed our pass mark (0.2 eV and 25%, with differences under 50% off and 85% right in sign). Trends between faces are barely tested. No measured case had a halogen, a precursor or a large ligand, or was on Mo or a compound.", "No measured case had B, Si, P, a bare cluster or a C–C scission, and the error in an energy of formation grows with each atom.", "A random 75 early fragments were searched again, about three times as hard and from another seed. In rev-vdW-DF2 that found a state over 0.1 eV lower (3% of a mean formation energy) in 6 of them, by at most 0.8 eV. The larger ones among them had had about 50 to 65 starts on PET-MAD, where later ones have 112."], "first_starts_that_became_something_else_on_PET-MAD": {"cyclo[C(C)CCCC]*": 1, "[C][C][C]1[C]2[C][C]12*": 1}, "formation_energy_eV": {"reaction": "6 CH4(g) → chain-C6* + 12 H2(g)", "rev-vdW-DF2": 11.43, "r²SCAN+rVV10": 12.55, "optB88-vdW": 11.29, "RPBE": 12.86, "range": "1.57 eV, 13% of their mean size (1.26 eV without RPBE)", "signs": "agree"}, "formation_energy_per_atom_eV": {"rev-vdW-DF2": 1.91, "r²SCAN+rVV10": 2.09, "optB88-vdW": 1.88, "RPBE": 2.14}, "in_rev-vdW-DF2": {"bonded": "C to 1 Co and 1 Si (×2); C to 1 Si; C to 1 Co", "bonds_to_the_slab_Å": {"C1–Co(s)": [1.82], "C1–Si(s)": [2.07], "C2–Si(s)": [2.21], "C5–Co(s)": [2.05], "C6–Si(s)": [1.85], "C6–Co(s)": [1.98]}, "own_bonds_Å": {"C1–C2": 1.3, "C2–C3": 1.33, "C3–C4": 1.26, "C4–C5": 1.33, "C5–C6": 1.3}, "bader_charge_e": -1.79, "bader_charges_e": {"C1": -0.43, "C2": -0.36, "C3": -0.01, "C4": -0.04, "C5": -0.21, "C6": -0.74}, "work_function_eV": {"clean": 4.79, "with_it": 5.06}, "d_band_centre_of_the_bonded_atoms_when_clean_eV": -1.05, "largest_move_of_a_slab_atom_Å": 0.22, "wavenumbers_cm-1": "85 176 205 232 278 318 345 376 393 431 448 460 478 793 1194 1662 1858 1931", "poses_and_their_eV_above_it_on_the_structures_mesh": [["C to 1 Co and 1 Si (×2); C to 1 Si; C to 1 Co", 0.0], ["C to 1 Co and 1 Si (×2); C to 1 Co; C to 1 Si", 0.0], ["C to 1 Co (×3); C to 1 Co and 1 Si; C to 2 Co and 2 Si", 0.28], ["C to 1 Co and 1 Si; C to 1 Co; C to 2 Co and 1 Si; C to 2 Co; C to 2 Co and 2 Si", 0.4], ["C to 2 Co and 2 Si (×2); C to 1 Co (×2); C to 1 Co and 1 Si; C to 2 Co and 1 Si", 0.57]], "structure_Å": "C1 0.00 0.00 1.57; C2 -1.16 0.20 2.11; C3 -2.42 0.28 2.55; C4 -3.67 0.34 2.47; C5 -4.92 0.34 1.99; C6 -6.12 0.48 1.51; Si(s) -1.06 0.86 0.01; Co(s) 1.10 -0.22 0.13; Co(s) -5.01 -0.23 0.03; Si(s) -7.32 0.86 0.16"}, "run_times": ["a search for a fragment's poses with the learned potential PET-MAD (102 atoms): 626 s on 16 vCPUs (Intel Xeon).", "relaxations with a learned potential, and not DFT (102 atoms): 23 s on one shared H100.", "rev-vdW-DF2 relaxation of a slab, 6 runs (96 to 102 atoms): 26 to 291 s each on 16 vCPUs (AMD EPYC, Intel Xeon).", "rev-vdW-DF2 single point on a slab, with a search for lower electronic states, 3 runs (96 to 102 atoms): 20 to 530 s each on 16 vCPUs (AMD EPYC).", "r²SCAN+rVV10 single point on a slab, with a search for lower electronic states, 2 runs (96 to 102 atoms): 140 to 680 s each on 16 vCPUs (AMD EPYC, Intel Xeon).", "optB88-vdW single point on a slab, with a search for lower electronic states, 2 runs (96 to 102 atoms): 38 to 63 s each on 16 vCPUs (AMD EPYC).", "RPBE single point on a slab, with a search for lower electronic states, 2 runs (96 to 102 atoms): 33 to 42 s each on 16 vCPUs (AMD EPYC).", "rev-vdW-DF2 force constants of an adsorbate by finite differences in the DFT code (102 atoms): 2,151 s on 16 vCPUs (Intel Xeon)."]}